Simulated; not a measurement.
{"formula": "Rb3Mn2SnCl9", "space_group": "P-3m1", "property": "refractive index and optical absorption", "method": {"name": "r²SCAN+U+rVV10 by independent particles, moved to HSE06's gap, without excitons, local fields, phonons or spin–orbit coupling", "program": "dft", "known_error": "We have no test on magnets, and in our tests on 54 other crystals with direct gaps over 1.2 eV, it missed the refractive index measured below the gap by 3% on average."}, "notes": ["In a magnet one shift for all transitions is crude, and those within an ion's own shell, which colour many such crystals, are missing.", "Spin–orbit coupling, which is left out, narrows the band gap by an estimated 0.06 eV, and may move the onsets by as much.", "The onsets share the error of HSE06's gap. We have no test on such magnets, and in our tests on 44 magnetic insulators of 3d metals HSE06 missed the measured gap by 0.7 eV on average.", "The remaining notes are on the crystal's structure and ground state.", "In our tests on five chlorides and bromides, the gap in r²SCAN with a U was up to 1.5 eV too narrow.", "r²SCAN+U+rVV10 can choose the wrong magnetic order, or give one to a crystal that really has none."], "values": {"refractive_index_at_long_wavelengths": 1.84, "electronic_permittivity": 3.38, "refractive_index_at_589_nm": 1.89, "refractive_index_at_589_nm_by_polarisation": {"across c": 1.89, "along c": 1.9}, "birefringence_at_long_wavelengths": 0.007, "birefringence_at_589_nm": 0.006, "abbe_number": 20, "onset_of_direct_absorption_at_1_per_μm_eV": 3.96, "onset_above_band_gap_eV": 0.26, "onset_of_direct_absorption_at_10_per_μm_eV": 4.1, "direct_absorption_at_589_nm_per_μm": 0, "efficiency_of_an_ideal_solar_cell_0.5_μm_thick_by_direct_absorption_percent": 0.0}, "structure": {"cell": {"a": 7.307, "c": 9.049}, "sites": [["Rb", "1a", 0, 0, 0], ["Rb", "2d", "1/3", "2/3", 0.3254], ["Mn", "2d", "1/3", "2/3", 0.8454], ["Sn", "1b", 0, 0, 0.5], ["Cl", "3e", 0.5, 0, 0], ["Cl", "6i", 0.174, 0.826, 0.6817]], "relaxed_in": "r²SCAN+U+rVV10 (U = 1.7 eV on Mn)", "starting_structure": "a calculated one from the Alexandria database"}, "ground_state": {"method": "r²SCAN+U+rVV10", "program": "dft", "energy_above_hull_meV_per_atom": 29, "magnetic_order": "antiferromagnetic"}, "notes_on_the_results": {"notes": ["Every transition is moved up by 0.64 eV, which makes the least direct gap 3.96 eV, as in HSE06. The band gap in HSE06 is 3.71 eV, and without phonons nothing is absorbed between the two.", "The transition across r²SCAN+U+rVV10's least direct gap, at H, is allowed: its Kane energy 2|p|²/m is 1.09 eV, as a mean over polarisations (1.6 across c and 0.00 along c).", "Some polarisation reaches 1 per μm at 3.96 eV, and at 4.08 eV all of them do, a spread of 0.12 eV. By axis, it is first reached at 3.96 eV across c and 4.08 eV along c.", "Up to 11 eV, the mean ε₂, smoothed by 0.1 eV, has 6 peaks, of which the lowest in energy and the most prominent are 1.9 at 4.2 eV, 3.2 at 4.9 eV, 2.9 at 6.8 eV and 4.2 at 9.9 eV."]}, "run_times": {"this_property": ["HSE06 single point with band energies (15 atoms, 18 k-points, bands at 3 k-points, spin-polarised): 78 s on 16 vCPUs (Intel Xeon).", "r²SCAN+U+rVV10 single point with independent-particle optics (15 atoms, 100 k-points, 152 bands, k·p interpolation between the k-points, spin-polarised): 38 s on 16 vCPUs (AMD EPYC).", "r²SCAN+U+rVV10 single point with independent-particle optics (15 atoms, 100 k-points, 1 k-point for the optics, 42 empty bands, spin-polarised): 23 s on 16 vCPUs (AMD EPYC).", "Together these used 37 vCPU-minutes."]}}